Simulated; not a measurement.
{"formula": "Pd3Se2", "space_group": "R32", "property": "Raman spectrum", "method": {"name": "harmonic modes at Γ, from force constants by perturbation theory in r²SCAN", "program": "The DFT code, with our own scripts for the modes and their symmetries", "known_error": "In our tests on 8 metals, half of 23 measured Raman lines were met within 2.1%, but three were 13 to 15% off."}, "notes": ["Only a few kinds of bond are examined in naming a mode's motion, so it may also stretch others.", "The lines' areas aren't calculated.", "The k-points can move a metal's low modes far: in our tests a denser mesh raised one by half in one metal, and made a large imaginary one real in another."], "caution": "Some of these results are doubtful; see the notes after them.", "values": {"lines_allowed_by_symmetry": 6, "strongest_line_cm-1": null, "strongest_line_percent_of_area": null, "strongest_line_efficiency_1e-9_per_cm_per_sr": null, "total_efficiency_1e-9_per_cm_per_sr": null, "lines": [{"frequency_cm-1": 127, "symmetry": "E", "kinetic_energy_and_motion": "Pd 80%, Se 20%"}, {"frequency_cm-1": 129, "symmetry": "A1", "kinetic_energy_and_motion": "Se 66%, Pd 34%"}, {"frequency_cm-1": 140, "symmetry": "E", "kinetic_energy_and_motion": "Pd 54%, Se 46%"}, {"frequency_cm-1": 170, "symmetry": "E", "kinetic_energy_and_motion": "Se 60%, Pd 40%; stretches Pd–Se"}, {"frequency_cm-1": 211, "symmetry": "E", "kinetic_energy_and_motion": "Pd 59%, Se 41%; stretches Pd–Se"}, {"frequency_cm-1": 212, "symmetry": "A1", "kinetic_energy_and_motion": "Pd 66%, Se 34%; stretches Pd–Se"}], "optical_modes_by_where_symmetry_allows_them": {"Raman": "2A1", "infrared": "2A2", "Raman and infrared": "4E"}}, "structure": {"cell": {"a": 6.458, "c": 7.854}, "sites": [["Pd", "9d", 0.2504, 0, 0], ["Se", "6c", 0, 0, 0.2528]], "relaxed_in": "r²SCAN", "starting_structure": "a calculated one from the Open Quantum Materials Database"}, "ground_state": {"method": "r²SCAN", "program": "dft", "energy_above_hull_meV_per_atom": 16, "magnetic_order": "none"}, "notes_on_the_results": {"notes": ["In r²SCAN the crystal has no gap, so any laser would be in resonance.", "A separate calculation of its harmonic spectrum, by frozen waves, found no imaginary mode at its own wavevectors.", "The remaining notes are on the crystal's structure and ground state.", "Learned potentials relaxed some other structures of this formula and put them higher, and DFT didn't calculate them, so one may still be lower."]}, "run_times": {"this_property": ["r²SCAN DFPT Γ-point phonons with their ground state (5 atoms, 1,024 k-points): 5.2 min on 16 vCPUs (Intel Xeon)."]}}